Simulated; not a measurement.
{"formula": "Zn4V2O9", "space_group": "P2_1", "property": "point defect", "of": {"defect": "interstitial Zn"}, "method": {"name": "r²SCAN supercell at one k-point, searched from several starting structures in PBEsol, relaxed in VASP, given its energies by single points in our DFT code, corrected for its size, and set against HSE06's band edges", "program": "VASP 6.6.1 for the supercells' structures, with our DFT code for their energies, our DFT code for the band edges and the permittivity, and pydefect 0.10.1 for the correction", "known_error": "This sort of defect wasn't checked systematically, but donors' levels deeper than 0.1 eV were 0.4 eV from measured ones on average, and anion vacancies' 0.6 eV; formation energies were 0.5 eV off for Schottky and Frenkel pairs, nearly all in halides, and a like calculation of neutral oxygen vacancies was 0.8 eV off. All those tests but the oxygen vacancies' had VASP's energies for the supercells, and not our DFT code's. The cells weren't relaxed again in our DFT code, which would usually change the energies only slightly. A capture's relaxation and emission peak are more sensitive to that."}, "notes": ["Charges from +2 to −2 were calculated, in a supercell of 120 atoms whose images lie 10.4 Å apart. There, at one mean-value k-point, away from Γ, VASP relaxed twelve defect structures with PBEsol, and then, with r²SCAN, the best at each charge that the defect held. A relaxation stops, often at its first step in the second functional, once it is predicted to gain under 4 meV more in the first or 8 meV in the second, and that gain is counted. One that runs out of steps may have up to 50 meV left. The size correction (after Kumagai and Oba) uses a static permittivity of 10.6 to 14.1 by axis.", "The remaining notes are on the crystal's structure and ground state.", "In our tests on thirteen oxides of pentavalent V, the gap in r²SCAN was from 13% narrower than the measured one to 30% wider, and more often wider."], "caution": "Some of these results are doubtful; see the notes after them.", "values": {"host_band_gap_eV": 3.99, "stable_charges": [2, 1, 0], "transition_levels": [{"charges": "+2/+1", "above_valence_band_eV": 2.89, "below_conduction_band_eV": 1.1}, {"charges": "+1/0", "above_valence_band_eV": 3.11, "below_conduction_band_eV": 0.88}], "formation_energy_with_fermi_level_at_valence_band_top_eV": {"+2": -3.29, "+1": -0.4, "0": 2.71}, "formation_energy_with_fermi_level_in_mid_gap_eV": 0.7, "growth_for_these_energies": {"favours_the_defect": "most", "chemical_potentials_from_elements_at_0_K_eV": {"Zn": -0.99}, "in_equilibrium_with": ["the phases into which the crystal would decompose, in its place", "solid ZnO from the Materials Project", "solid V₅O₉"]}, "opposite_growth": {"chemical_potentials_from_elements_at_0_K_eV": {"Zn": -2.17}, "in_equilibrium_with": ["the phases into which the crystal would decompose, in its place", "O₂ gas at 1000 K and 1 bar", "solid Zn₃V₂O₈ from the Materials Project"], "adds_to_formation_energy_eV": 1.18}, "unpaired_electrons": {"+2": 0, "+1": 1, "0": 2}, "capture_of_a_carrier": {"charge_before": 1, "captures": "hole", "zero_phonon_line_eV": 2.89, "relaxation_energy_eV": null, "mean_phonon_energy_meV": null, "huang_rhys_factor": null, "classical_barrier_to_nonradiative_capture_eV": null, "emission_peak_if_radiative_eV": null, "emission_width_at_300_K_eV": null}}, "structure": {"cell": {"a": 9.668, "b": 8.135, "c": 10.326, "beta": 117.27}, "sites": [["Zn", "2a", 0.0635, 0, 0.2366], ["Zn", "2a", 0.0664, 0.3882, 0.2273], ["Zn", "2a", 0.1936, 0.7517, 0.0823], ["Zn", "2a", 0.2518, 0.0068, 0.7402], ["Zn", "2a", 0.2607, 0.3816, 0.7376], ["Zn", "2a", 0.285, 0.7031, 0.3885], ["Zn", "2a", 0.3976, 0.4536, 0.2069], ["Zn", "2a", 0.4403, 0.0301, 0.2824], ["V", "2a", 0.0425, 0.7037, 0.5565], ["V", "2a", 0.144, 0.1748, 0.0035], ["V", "2a", 0.3598, 0.1894, 0.5202], ["V", "2a", 0.4678, 0.6776, 0.9696], ["O", "2a", 0.0115, 0.1824, 0.0794], ["O", "2a", 0.0581, 0.878, 0.6616], ["O", "2a", 0.0796, 0.5307, 0.6683], ["O", "2a", 0.0716, 0.3144, 0.8707], ["O", "2a", 0.131, 0.1964, 0.6013], ["O", "2a", 0.1377, 0.9768, 0.9455], ["O", "2a", 0.1848, 0.718, 0.5096], ["O", "2a", 0.1863, 0.1892, 0.3658], ["O", "2a", 0.2214, 0.5411, 0.2342], ["O", "2a", 0.2591, 0.8911, 0.2555], ["O", "2a", 0.3205, 0.2277, 0.1486], ["O", "2a", 0.3456, 0.195, 0.8852], ["O", "2a", 0.3461, 0.6294, 0.0454], ["O", "2a", 0.3825, 0.3713, 0.6076], ["O", "2a", 0.3972, 0.0253, 0.6404], ["O", "2a", 0.4154, 0.8555, 0.878], ["O", "2a", 0.4482, 0.5263, 0.8454], ["O", "2a", 0.4987, 0.1765, 0.4597]], "relaxed_in": "r²SCAN", "starting_structure": "a measured one from the Crystallography Open Database"}, "ground_state": {"method": "r²SCAN", "program": "our DFT code", "energy_above_hull_meV_per_atom": 8, "magnetic_order": "none"}, "notes_on_the_results": {"notes": ["Aligned by the mean electrostatic potential, HSE06's valence-band top lies 0.80 eV below r²SCAN's, and its conduction-band bottom 0.51 eV above r²SCAN's, whose gap is 2.68 eV with the supercell's settings. Unless it is said below, a deep level stays put while those edges move, so its depth changes by that edge's shift.", "The formation energies and levels are from single points in our DFT code with r²SCAN, at the same k-point, on the structures that VASP relaxed: the perfect cell's and the defect's at charges of +2, +1 and 0. The elements' energies are our DFT code's too, as the chemical potentials are. The structures, the spins, the orbitals that decide which states count and the relaxation that follows a capture are VASP's. So are r²SCAN's own gap and band edges above, and the energy by which the perfect crystal traps a carrier, which therefore compares only roughly with the energies here. Any other structure's energy is VASP's, plus the two codes' difference at the nearest of those charges.", "At a charge of +2, it has 5 O at 1.98 to 2.17 Å. At a charge of +1, with one unpaired electron and 81% of the atoms' spin on one V, it has 5 O at 1.94 to 2.22 Å. At a charge of 0, with two unpaired electrons and 84% of the atoms' spin on two V, it has 4 O at 1.92 to 2.10 Å.", "These energies put the crystal 8 meV per atom above its competing phases of other formulas, which is within the functional's error, so it is taken as level with them, which narrows the chemical potentials' range or fixes them. From its element at 0 K, whatever else that would form, it costs 0.99 eV less.", "At a charge of +1 the defect can capture a hole from the valence-band top, which frees 2.89 eV. The energy that the atoms then give to phonons is too sensitive to the small forces that were left on the initial structure, so it isn't given, and nor is what follows from it. Any error in HSE06's gap passes into these energies. The hole is taken from its band's edge, though by this method it first traps itself in this crystal, by 0.64 eV, which would lower the zero-phonon line by as much.", "These further numbers aren't settled. A state at a charge of −1 isn't counted, since some of the charge is in a band. If it is counted, then by r²SCAN's own states, at +2, +1, 0 and −1, (0/−1) lies 0.06 eV below the conduction-band bottom. A carrier in a wide orbital is counted from its band edge there, and moves with it from r²SCAN to HSE06. The energy of so spread an electron depends on the cell. At its one k-point, the perfect crystal's lowest empty level lies 0.01 eV above the conduction-band bottom.", "O₂ is taken as no richer than at 1000 K and 1 bar, and all else is at 0 K. With the Fermi level less than 1.65 eV above the valence-band top its energy is below zero, so it would form until it had pushed the Fermi level back.", "The charge +1 is stable by only 0.11 eV, which is within this method's error, so it may not be stable at all. Each charge's spin was chosen in PBEsol, at a k-point that splits degenerate levels, so a higher one may be the true one. Only its likeliest places were calculated, so a lower one may have been missed. Only the nearest neighbours are listed, so longer bonds may be left out. In such a compound of V, HSE06's gap may be too wide as well as too narrow, and the levels' depths err with it. The edges' error also passes into the formation energies of charged states, and of those with a shallow or localised carrier."]}, "run_times": {"this_property": ["Our DFT code, r²SCAN single point, 5 runs: from 45 s (60 atoms, 16 k-points) to 6.3 min (121 atoms, 1 k-point, spin-polarised, charged cell) on 4 vCPUs (Intel Xeon), summing to 15 min.", "Our DFT code, HSE06 single point with band energies (60 atoms, 20 k-points, bands at 2 k-points): 34 min on 32 vCPUs (AMD EPYC).", "Our DFT code, r²SCAN single point with band energies (60 atoms, 30 k-points, bands at 4 k-points): 80 s on 4 vCPUs (AMD EPYC 9R45).", "Our DFT code, r²SCAN DFPT Γ-point phonons, permittivity and Born charges with their ground state (60 atoms, 24 k-points, further k-points of its own for the field's response): 14 min on 16 vCPUs (AMD EPYC).", "pydefect, finite-size charge corrections, 14 runs: 2 to 3 s each on 4 vCPUs, summing to 36 s.", "Its runs, timed or not, include those on the perfect crystal, and any on an element, but not those behind its hull of competing phases."]}}